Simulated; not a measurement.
{"formula": "NaBa2IO6", "space_group": "Fm-3m", "property": "phonon spectrum", "method": {"name": "harmonic phonons by finite displacements in r²SCAN", "program": "The DFT code for the forces and phonopy 4.13 for the interpolation, with our own scripts for the force constants and sums", "known_error": "In our tests of r²SCAN on insulators without moments, the highest optical frequency at Γ, without any longitudinal shift, was typically 1.3% from the measured one (91 crystals) and the entropy at 298 K 1.2% (62), with nine in ten within about 6 and 4%, but one soft polar mode was 30% too low."}, "notes": ["The force constants are from frozen waves at 6 distinct wavevectors, on a superlattice that is at least 16 Å across.", "The LO–TO splitting is from Born charges and ε∞ found by perturbation theory with r²SCAN.", "The optical frequencies at Γ are without the shift of the longitudinal modes.", "The sums over the modes are given whether or not the crystal survives to each temperature, and leave out anharmonicity and thermal expansion.", "An instability between the calculated wavevectors could be missed, as could a weak one to a uniform strain.", "The Debye temperature is that of a Debye spectrum with the same mean frequency, and can lie far from the usual one, which rests on the sound waves.", "The dispersion's lines are in the reciprocal axes of the conventional cell, and run from Γ up to the wave that doubles the primitive cell. A point with * is interpolated, which is least sure for the lowest branches, and can make a real mode imaginary. At ζ = 0 the longitudinal modes have their shift for that direction.", "The values leave out spin–orbit coupling.", "The remaining notes are on the crystal's structure and ground state.", "The gap in r²SCAN is typically 20 to 30% too narrow, by our tests."], "values": {"has_imaginary_modes": false, "highest_frequency_cm-1": 736, "optical_frequencies_at_gamma_cm-1": [69, 69, 69, 106, 106, 106, 120, 120, 120, 240, 240, 240, 280, 280, 280, 411, 411, 411, 421, 421, 421, 625, 625, 673, 673, 673, 721], "highest_longitudinal_frequency_at_gamma_cm-1": 734, "frequencies_at_zone_boundary_cm-1": {"L": [75, 75, 91, 91, 96, 104, 116, 126, 126, 130, 130, 159, 238, 238, 245, 274, 301, 301, 412, 412, 417, 417, 452, 470, 645, 645, 658, 658, 719, 736], "X": [78, 80, 80, 97, 97, 104, 116, 116, 140, 150, 150, 154, 235, 239, 239, 293, 293, 302, 413, 413, 423, 423, 454, 480, 623, 674, 674, 691, 695, 716]}, "dispersion_cm-1": {"(ζ, 0, 0)": {"ζ = 0": [0, 0, 0, 69, 69, 69, 106, 106, 106, 120, 120, 165, 240, 240, 267, 280, 280, 280, 411, 411, 421, 421, 421, 474, 625, 625, 673, 673, 721, 734], "ζ = 1/2": [55, 55, 88, 92, 93, 102, 102, 115, 115, 119, 119, 177, 240, 240, 242, 287, 287, 291, 413, 413, 421, 421, 438, 476, 624, 648, 674, 674, 718, 726], "ζ = 1": [78, 80, 80, 97, 97, 104, 116, 116, 140, 150, 150, 154, 235, 239, 239, 293, 293, 302, 413, 413, 423, 423, 454, 480, 623, 674, 674, 691, 695, 716]}, "(ζ, ζ, 0)": {"ζ = 0": [0, 0, 0, 69, 69, 69, 106, 106, 106, 120, 120, 165, 240, 240, 267, 280, 280, 280, 411, 411, 421, 421, 421, 474, 625, 625, 673, 673, 721, 734], "ζ = 1/2": [71, 73, 89, 94, 103, 110, 113, 121, 126, 126, 131, 159, 237, 239, 244, 283, 292, 302, 412, 414, 418, 419, 454, 471, 638, 645, 658, 677, 718, 728], "ζ = 1": [78, 80, 80, 97, 97, 104, 116, 116, 140, 150, 150, 154, 235, 239, 239, 293, 293, 302, 413, 413, 423, 423, 454, 480, 623, 674, 674, 691, 695, 716]}, "(ζ, ζ, ζ)": {"ζ = 0": [0, 0, 0, 69, 69, 69, 106, 106, 106, 120, 120, 165, 240, 240, 267, 280, 280, 280, 411, 411, 421, 421, 421, 474, 625, 625, 673, 673, 721, 734], "ζ = 1/4*": [49, 49, 81, 87, 100, 101, 101, 105, 105, 124, 124, 159, 239, 239, 258, 277, 291, 291, 411, 411, 420, 420, 435, 475, 633, 633, 669, 669, 720, 736], "ζ = 1/2": [75, 75, 91, 91, 96, 104, 116, 126, 126, 130, 130, 159, 238, 238, 245, 274, 301, 301, 412, 412, 417, 417, 452, 470, 645, 645, 658, 658, 719, 736]}}, "density_of_states": {"bin_width_cm-1": 40, "percent_of_modes": [0, 6, 19, 14, 1, 7, 3, 9, 0, 0, 14, 6, 0, 0, 0, 3, 9, 5, 2]}, "mean_frequency_cm-1": 319, "mean_frequency_by_element_cm-1": {"Na": 236, "Ba": 99, "I": 279, "O": 412}, "debye_temperature_of_the_mean_frequency_K": 611, "widest_gap_cm-1": 143, "branch_groups": [{"branches": 12, "range_cm-1": [0, 177], "kinetic_energy_percent": {"Ba": 49, "O": 34, "I": 15}}, {"branches": 3, "range_cm-1": [234, 267], "kinetic_energy_percent": {"Na": 92}}, {"branches": 3, "range_cm-1": [274, 302], "kinetic_energy_percent": {"O": 99}}, {"branches": 6, "range_cm-1": [411, 480], "kinetic_energy_percent": {"O": 87, "I": 12}}, {"branches": 6, "range_cm-1": [623, 736], "kinetic_energy_percent": {"O": 93}}], "zero_point_energy_meV_per_atom": 59.3, "vibrational_free_energy_meV_per_atom": {"50 K": 59, "100 K": 56, "200 K": 44, "298 K": 23, "600 K": -78, "1000 K": -268}, "vibrational_entropy_J_per_K_mol_atoms": {"50 K": 2.3, "100 K": 7.5, "200 K": 16.7, "298 K": 24.0, "600 K": 39.2, "1000 K": 51.4}, "isochoric_heat_capacity_J_per_K_mol_atoms": {"50 K": 4.9, "100 K": 10.2, "200 K": 16.5, "298 K": 19.8, "600 K": 23.3, "1000 K": 24.3}, "isochoric_specific_heat_at_298_K_J_per_g_K": 0.38, "mean_on_site_force_constant_N_per_m": {"Na": 78, "Ba": 92, "I": 909, "O": 202}, "rms_displacement_along_one_axis_at_298_K_Å": {"Na": 0.088, "Ba": 0.084, "I": 0.06, "O": 0.105}, "rms_displacement_along_one_axis_at_0_K_Å": {"Na": 0.057, "Ba": 0.037, "I": 0.029, "O": 0.062}}, "measured": ["The measured highest Raman-active phonon that isn't an LO mode is 717 cm⁻¹, by Raman spectroscopy, on a powder (Kubel et al., Zeitschrift für anorganische und allgemeine Chemie, 2013).", "A measured frequency includes anharmonicity, which a harmonic one leaves out, and a mode that the measurement doesn't see can lie higher.", "Measured: highest zone-centre phonon 713 cm⁻¹ (powder, Raman)."], "structure": {"cell": {"a": 8.344}, "sites": [["Na", "4a", 0, 0, 0], ["Ba", "8c", 0.25, 0.25, 0.25], ["I", "4b", 0.5, 0.5, 0.5], ["O", "24e", 0.2744, 0, 0]], "relaxed_in": "r²SCAN", "starting_structure": "a calculated one from the Materials Project"}, "ground_state": {"method": "r²SCAN", "program": "dft", "energy_above_hull_meV_per_atom": 0, "magnetic_order": "none"}, "notes_on_the_results": {"notes": ["The zone's boundary is listed only where a wave doubles the cell. The softest mode there has 68% of its kinetic energy on Ba, 20% on I and 11% on O, and moves the atoms mostly across the wavevector. Ba moves furthest."]}, "run_times": {"this_property": ["r²SCAN single point, 5 runs (10 atoms, 128 k-points): 7 to 22 s each on 4 vCPUs (AMD EPYC), summing to 92 s.", "r²SCAN single point, 20 runs: from 9 s (20 atoms, 64 k-points) to 26 s (40 atoms, 32 k-points) on 16 vCPUs (AMD EPYC), summing to 5.6 min.", "r²SCAN DFPT permittivity and Born charges with their ground state (10 atoms, 4×4×4 k-mesh, further k-points of its own for the field's response): 17 s on 4 vCPUs (AMD EPYC).", "phonopy, phonon spectrum and thermal properties from given force constants (10 atoms): 3 s on 4 vCPUs (AMD EPYC).", "phonopy, phonon density of states from given force constants (10 atoms): 2 s on 4 vCPUs (AMD EPYC).", "phonopy, phonon dispersion from given force constants (10 atoms): 2 s on 4 vCPUs (AMD EPYC).", "Together these used 97 vCPU-minutes."]}}